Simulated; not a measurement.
{"formula": "Ca7InN4", "space_group": "Pbam", "property": "band gap", "method": {"name": "HSE06, without phonons or spin–orbit coupling", "program": "dft", "known_error": "In our tests HSE06 left no gap in two magnets that are measured to have one of about 1 eV or more."}, "notes": ["The calculation keeps the crystal's symmetry, so it could miss a gap that needs orbitals or charges to order, or atoms to pair."], "caution": "The crystal's structure or ground state is in some doubt; see the notes after the results.", "structure": {"cell": {"a": 11.601, "b": 12.006, "c": 3.603}, "sites": [["Ca", "2a", 0, 0, 0], ["Ca", "4g", 0.2354, 0.1717, 0], ["Ca", "4h", 0.0212, 0.7667, 0.5], ["Ca", "4h", 0.2325, 0.929, 0.5], ["In", "2c", 0, 0.5, 0], ["N", "4g", 0.1411, 0.8322, 0], ["N", "4h", 0.13, 0.1019, 0.5]], "relaxed_in": "r²SCAN", "starting_structure": "a calculated one from the Alexandria database"}, "values": {"band_gap_eV": 0.0, "sizes_of_the_largest_moments_within_atomic_spheres_μB": {"In": 0.3}}, "ground_state": {"method": "r²SCAN", "program": "dft", "energy_above_hull_meV_per_atom": 9, "band_gap_eV": 0.0, "magnetic_order": "antiferromagnetic"}, "notes_on_the_results": {"notes": ["The bands touch, cross or nearly do, so any gap is under 0.05 eV.", "The band edges aren't followed once the gap has closed, so how far the bands overlap or have crossed is unknown.", "The remaining notes are on the crystal's structure and ground state.", "Only some starts reach its moments, and DFT often gives such a metal moments that the real one lacks, so this one's may not be real.", "The ground state's bands, in r²SCAN, touch or overlap only slightly, and that functional can close a real gap."]}, "run_times": {"this_property": ["HSE06 single point with band energies (48 atoms, 4 k-points, bands at 12 k-points, spin-polarised): 2.5 min on 32 vCPUs (AMD EPYC)."]}}